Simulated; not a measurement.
{"formula": "LiPb2OsO6", "space_group": "I4/m", "property": "relaxed structure and formation energy", "method": {"name": "r²SCAN", "program": "dft", "known_error": "On oxides and halides in our tests, it missed measured formation enthalpies by 0.07 eV per atom and volumes by 1% on average. Its competing phases and elements may have used any of our builds. Put on one zero, their energies agreed within 0.13 meV per atom in nine of ten, but about one magnetic run in fifty ended in another state."}, "notes": ["A learned potential took the relaxation's first steps, and DFT finished it. No distortion of lower symmetry was looked for, except any that an order of spins or orbitals brings, so the crystal may be unstable against one.", "The values with spin–orbit coupling rest on a further run, with no atom moved and the spins started along c. All the others leave it out. In our tests on four compounds of Pb, formation energies lay 0.12 eV per atom below measured enthalpies on average without the coupling, and 0.03 below with it.", "The hull is built from a list of measured and predicted phases of these elements, in the same method. Most of those were relaxed by a learned potential and then loosely by DFT, which in a few left the potential's cell as it was.", "In our tests the cohesive energies of 22 transition metals missed by 0.4 eV per atom on average, and a compound carries its elements' errors in proportion.", "Without spin–orbit coupling, which lowers free atoms of Tl, Pb, Bi and Po, the cohesive energy is too high.", "The states at the Fermi level are averaged over about 0.1 eV.", "A label such as O1 counts that element's sites, in the structure's order.", "The formation energy is relative to bcc Li, fcc Pb, hcp Os and O₂ molecules.", "Without a U, r²SCAN can turn an insulating oxide or halide with moments into a metal.", "The magnetic orders were compared without spin–orbit coupling, which is strong on Os, and can change which is lowest.", "r²SCAN can give a metal moments that are too large, or that the real one lacks, and can choose the wrong order."], "structure": {"cell": {"a": 5.477, "c": 8.259}, "sites": [["Li", "2a", 0, 0, 0], ["Pb", "4d", 0, 0.5, 0.25], ["Os", "2b", 0, 0, 0.5], ["O", "4e", 0, 0, 0.2686], ["O", "8h", 0.2081, 0.3213, 0]], "relaxed_in": "r²SCAN", "before_relaxation": {"source": "a calculated one, made by putting other elements into a structure from the Materials Project or the Crystallography Open Database and relaxing it with the learned potential PET-OMat", "space_group": "I4/m", "cell": {"a": 5.549, "c": 8.311}, "sites": [["Li", "2a", 0, 0, 0], ["Pb", "4d", 0, 0.5, 0.25], ["Os", "2b", 0, 0, 0.5], ["O", "4e", 0, 0, 0.2669], ["O", "8h", 0.2059, 0.3232, 0]]}}, "values": {"formation_energy_eV_per_atom": -1.361, "energy_above_hull_meV_per_atom": 0, "cohesive_energy_eV_per_atom": 4.6, "band_gap_eV": 0.0, "states_at_fermi_level_per_eV_per_atom": 0.21, "unenhanced_sommerfeld_coefficient_mJ_per_K2_per_mol_of_atoms": 0.49, "density_g_per_cm3": 9.49, "volume_Å3_per_atom": 12.39, "magnetic_order": "antiferromagnetic", "kind_of_order_is_decided_in_this_method": true, "net_moment_μB_per_formula_unit": 0.0, "formation_energy_with_spin_orbit_eV_per_atom": -1.296, "band_gap_with_spin_orbit_eV": 0.0, "states_at_fermi_level_with_spin_orbit_per_eV_per_atom": 0.21, "dimensions_of_bonding": 3, "is_polar": false, "nearest_neighbours_Å": {"Os–O": 1.87, "Li–O": 2.1, "Pb–O": 2.55}, "neighbours": {"Li": "6 O (4 at 2.10 and 2 at 2.22 Å) [LiO₆ octahedron]", "Pb": "8 O (4 at 2.55 and 4 at 2.74 Å) [4 more O at 3.15 Å]", "Os": "6 O (4 at 1.87 and 2 at 1.91 Å) [OsO₆ octahedron]", "O1": "1 Os at 1.91 Å, 1 Li at 2.22 Å and 4 Pb at 2.74 Å", "O2": "1 Os at 1.87 Å, 1 Li at 2.10 Å and 2 Pb at 2.55 Å"}, "shortest_distances_of_other_pairs_Å": {"Li–Pb": 3.43, "Pb–Os": 3.43, "Li–Os": 3.87, "Pb–Pb": 3.87}, "lowest_mixture_of_other_formulas": [{"formula": "PbOsO4", "space_group": "P2_1/c", "share_of_atoms": 0.48, "formation_energy_eV_per_atom": -1.198, "structure_is_by_analogy": true}, {"formula": "Pb3O4", "space_group": "P4_2/mbc", "share_of_atoms": 0.28, "formation_energy_eV_per_atom": -1.166, "structure_is_from": "the Materials Project"}, {"formula": "Li5OsO6", "space_group": "C2/m", "share_of_atoms": 0.24, "formation_energy_eV_per_atom": -1.854, "structure_is_from": "the Materials Project"}], "energy_above_that_mixture_meV_per_atom": -15}, "notes_on_the_results": {"notes": ["Through its 6 O, Li shares edges with 8 Pb, and corners with 6 Os. Through its 8 O, Pb shares edges with 4 Li, 6 Pb and 4 Os, and corners with 4 Pb. Through its 6 O, Os shares edges with 8 Pb, and corners with 6 Li.", "Another structure of this formula, one built by analogy with a form of LiCa₂OsO₆, in space group P2_1/c, lies 4 meV per atom below the crystal, which counts as a tie, and has nearly the same volume.", "Its electrons could fill whole bands, but these overlap the next by at least 1.34 eV."]}, "run_times": {"relaxation_and_ground_state": ["The learned potential PET-MAD, first guess at the structure, which DFT may not use (10 atoms): 12 s on 4 vCPUs (AMD EPYC).", "r²SCAN single point, 9 runs: from 6 s (10 atoms, 144 k-points, light settings) to 18 s (10 atoms, 5×5×5 k-mesh, spin-polarised, light settings) on 4 vCPUs (Intel Xeon), summing to 1.9 min.", "r²SCAN single point, 7 runs (spin-polarised): from 5 s (20 atoms, 72 k-points, light settings) to 27 s (20 atoms, 392 k-points) on 16 vCPUs, summing to 71 s.", "r²SCAN relaxation, 7 runs (spin-polarised): from 6 s (10 atoms, 300 k-points, 6 steps) to 72 s (10 atoms, 300 k-points, 7 steps) on 16 vCPUs, summing to 3.5 min.", "r²SCAN single point with band energies (20 atoms, 392 k-points, bands at 146 k-points, spin-polarised): 29 s on 16 vCPUs (AMD EPYC).", "r²SCAN single point with density of states (20 atoms, 72 k-points, 576-point k-mesh for the density of states, spin-polarised): 34 s on 16 vCPUs (Intel Xeon).", "r²SCAN+SOC single point with density of states (20 atoms, 72 k-points, 576-point k-mesh for the density of states): 37 s on 16 vCPUs (AMD EPYC).", "Together these used 1.8 vCPU-hours."]}}